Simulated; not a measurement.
{"subject": "Segregation of W in place of Si to the (112)[1-10] symmetric tilt boundary of MoSi2 (C11b)", "series": ["Guests in place of Si at the (112)[1-10] symmetric tilt boundary of MoSi2 (C11b), in which the guest changes", "W in place of Si at the grain boundaries of MoSi2 (C11b), in which the boundary changes"], "method": "Plane-wave PAW r²SCAN, at a cutoff of 450 eV, with no spin–orbit coupling, zero-point energy or entropy. The periodic cell has 168 sites and one guest for every 0.82 nm² of the boundary, 9.1 Å from its images. Its size is fixed, and its second boundary, whose atoms are held, is 14.1 Å away. The learned potential PET-MAD proposed forms at the boundary from 36 starts. r²SCAN relaxed 4 of those forms, mostly the likeliest to be lowest. The perfect crystal, in a cell of 81 sites, was searched likewise. Throughout, the perfect crystal included, the guest replaces one Si atom. It may prefer another sort of site, which isn't compared here. A guest beside a vacancy wasn't tried, and a large one may lie lower there. Relaxations ran to 0.015 eV/Å, looser than the program's default, on 5 k-points with a Gaussian smearing of 0.25 eV. Each energy is a single point on 24 k-points, at a smearing of 0.15 eV, with a search for lower electronic states, extrapolated to no smearing. In those the program solves a few k-points and interpolates to the rest, which isn't its default, and the search's trials take a coarser mesh. The other cells' meshes are about as dense. The other methods are such single points on r²SCAN's lowest structures, scaled to their own volume of MoSi2: PBEsol (330 eV, lengths × 0.9978) and RPBE (330 eV, lengths × 1.0101). Neighbours are an element's atoms up to 1.25 times as far as its nearest. A segregation energy is a form's energy less that of the guest's lowest form in the perfect crystal, so a negative one means that the boundary binds it. Whether the guest would dissolve or precipitate isn't tested.", "known_errors": "In our tests on 6 cases in conducting compounds, twice the area moved the lowest segregation energy by 0.03 eV on average (3% of the mean size, and at most 0.05 eV), and the change in the work of separation by 0.02 eV on average (2% of the mean size, and at most 0.03 eV). Harder searches on other potentials found a form over 0.05 eV lower, in the bulk or at the boundary, in 1 of 20 random cases, and on the faces in 1 of 20. The wider cells were of NiAl, RuAl and TiN, the searches were in those, ZrN and TaN, and neither had a silicide or an antisite. In MoSi2 and WSi2 a defect's energy can converge slowly with the cell's size. So a weak binding's sign may differ at a lower coverage. For Si sites at this twin the two cells' errors mostly cancel, so the perfect crystal's usual cell is kept. ", "lab_check": "Too few measurements could be compared to pass or fail our segregation energies in conducting compounds. Against the only one, a loosely measured free energy in NiAl, r²SCAN bound the guest too strongly, by 438% of the measured size.", "clean_boundary": {"method": "r²SCAN", "crystal": "C11b", "disorientation_deg": 60.05, "energy_J_m2": 1.623, "excess_volume_A": 0.39, "work_of_separation_J_m2": 3.45, "roomiest_hole_radius_A": 2.3, "roomiest_hole_radius_in_the_bulk_A": 1.73, "repeat_in_coincidence_cells": 1, "found_by": "A search of 1,605 trials on interatomic potentials, ranked by the learned PET-MAD, varied the grains' slide, the boundary's number of atoms and its repeat, at the crystal's composition. r²SCAN relaxed the lowest candidates, and this is the lowest of those that ended soundly, or the simplest that ties with it."}, "in_the_perfect_crystal": [{"form": "in place of Si", "r²SCAN": {"site_without_the_guest": {"neighbours": "9 Si at a mean 2.88 Å and 5 Mo at a mean 2.60 Å", "Voronoi_volume_A3": 13.4}, "guest_to_neighbours_A": {"Mo": [2.62, 2.62, 2.62, 2.62, 2.63], "Si": [2.62, 2.68, 2.68, 2.68, 2.68, 3.19, 3.2, 3.2, 3.2]}, "guest_Voronoi_volume_A3": 13.8, "largest_move_of_the_host_A": 0.05, "guest_Bader_charge_e": 0.39}}], "at_the_boundary": [{"form": "off its site, on the plane, with one Si site left empty 1.5 Å away", "such_places_per_nm2": 9.78, "r²SCAN": {"site_without_the_guest": {"neighbours": "4 Si at a mean 2.48 Å and 4 Mo at a mean 2.62 Å", "Voronoi_volume_A3": 13.9}, "guest_off_that_site_A": 1.5, "guest_to_neighbours_A": {"Si": [2.41, 2.65, 2.65, 2.66, 2.66], "Mo": [2.6, 2.6, 3.14, 3.14]}, "guest_Voronoi_volume_A3": 16.1, "largest_move_of_the_host_A": 1.82, "guest_Bader_charge_e": 0.31, "segregation_energy_eV": -2.52}}, {"form": "in place of Si, 2.8 Å from the plane", "such_places_per_nm2": 9.78, "r²SCAN": {"site_without_the_guest": {"neighbours": "9 Si at a mean 2.86 Å and 5 Mo at a mean 2.64 Å", "Voronoi_volume_A3": 13.7}, "guest_off_that_site_A": 0.36, "guest_to_neighbours_A": {"Si": [2.54, 2.63, 2.72, 2.72, 2.73, 2.73, 2.94], "Mo": [2.59, 2.64, 2.68, 2.68, 2.95]}, "guest_Voronoi_volume_A3": 14.0, "largest_move_of_the_host_A": 0.15, "guest_Bader_charge_e": 0.29, "segregation_energy_eV": -1.34}}, {"form": "in place of Si, 1.3 Å from the plane (the roomiest site)", "such_places_per_nm2": 9.78, "r²SCAN": {"site_without_the_guest": {"neighbours": "5 Si at a mean 2.65 Å and 5 Mo at a mean 2.66 Å", "Voronoi_volume_A3": 14.5}, "guest_to_neighbours_A": {"Mo": [2.59, 2.61, 2.65, 2.65, 2.8], "Si": [2.64, 2.67, 2.67, 2.73, 2.76]}, "guest_Voronoi_volume_A3": 15.0, "largest_move_of_the_host_A": 0.08, "guest_Bader_charge_e": 0.27, "segregation_energy_eV": -1.12}}, {"form": "in place of Si, 3.6 Å from the plane (the tightest site)", "such_places_per_nm2": 9.78, "r²SCAN": {"site_without_the_guest": {"neighbours": "5 Si at a mean 2.57 Å and 5 Mo at a mean 2.60 Å", "Voronoi_volume_A3": 13.0}, "guest_to_neighbours_A": {"Mo": [2.49, 2.62, 2.64, 2.65, 2.87], "Si": [2.49, 2.59, 2.66, 2.69, 2.69, 2.95, 2.96]}, "guest_Voronoi_volume_A3": 13.5, "largest_move_of_the_host_A": 0.17, "guest_Bader_charge_e": 0.34, "segregation_energy_eV": -0.61}}], "lowest_form": {"segregation_energy_eV": {"r²SCAN": -2.52, "PBEsol": -2.52, "RPBE": -2.36}, "agreement": "The methods agree on the sign. In r²SCAN, PBEsol and RPBE the boundary binds the guest. They span 0.16 eV, or 6% of the largest."}, "cohesion": {"method": "The cell is parted at the weakest cut that was found for the clean boundary (others may be as weak) by 13 Å of vacuum, with a dipole correction, and relaxed. The change in the work of separation is the guest's energy on the faces less that in its lowest form at the boundary (Rice and Wang's measure), so a positive one strengthens it and a negative one embrittles it. This is ideal brittle parting, with no plasticity, and it matters only as far as the guest gathers there. r²SCAN relaxed 2 of the potential's forms on the faces.", "lab_check": "Too few measurements could be compared to pass or fail our changes to cohesion in conducting compounds. r²SCAN had the right sign for 0 of 2 guests that mechanical tests find to strengthen NiAl's boundaries, or for 2 of 2 with the guest left where the cut finds it. No other compound was checked.", "with_the_guest_in_its_lowest_form_on_or_just_under_either_face": {"form": "in place of Si, 1.8 Å beneath the outermost plane of a face that ends in Si", "r²SCAN": {"site_without_the_guest": {"neighbours": "5 Mo at a mean 2.61 Å and 4 Si at a mean 2.61 Å", "Voronoi_volume_A3": 15.4}, "guest_to_neighbours_A": {"Mo": [2.51, 2.61, 2.67, 2.67, 2.82], "Si": [2.61, 2.61, 2.7, 2.76, 3.25, 3.25]}, "guest_Voronoi_volume_A3": 16.5, "largest_move_of_the_host_A": 0.13, "guest_Bader_charge_e": 0.42, "change_in_work_function_eV": -0.08, "segregation_energy_eV": -2.44}, "change_in_work_of_separation_eV_per_guest": {"r²SCAN": 0.08, "PBEsol": 0.17, "RPBE": 0.13}, "at_this_coverage": {"r²SCAN": {"J_m2": 0.02, "percent_of_the_clean_work": 0.5}}, "agreement": "The methods agree on the sign. In r²SCAN, PBEsol and RPBE it raises the work of separation of the boundary. They span 0.09 eV, or 53% of the largest."}, "with_the_guest_left_where_that_cut_finds_it": {"form": "in place of Si, 0.9 Å beneath the outermost plane of a face that ends in Si, though open to the vacuum", "r²SCAN": {"site_without_the_guest": {"neighbours": "4 Si at a mean 2.50 Å and 4 Mo at a mean 2.61 Å", "Voronoi_volume_A3": 15.6}, "guest_off_that_site_A": 0.63, "guest_to_neighbours_A": {"Si": [2.56, 2.57, 2.62, 2.62, 2.98], "Mo": [2.59, 2.72, 2.73, 3.12]}, "largest_move_of_the_host_A": 0.23, "guest_Bader_charge_e": 0.29, "change_in_work_function_eV": 0.04, "segregation_energy_eV": -2.27}, "change_in_work_of_separation_eV_per_guest": {"r²SCAN": 0.25, "PBEsol": 0.26, "RPBE": 0.25}, "at_this_coverage": {"r²SCAN": {"J_m2": 0.05, "percent_of_the_clean_work": 1.4}}, "agreement": "The methods agree on the sign. In r²SCAN, PBEsol and RPBE it raises the work of this parting, which isn't the easiest. They span 0.01 eV, or 4% of the largest."}}, "structure": {"about": "The lowest form at the boundary, relaxed in r²SCAN, in Å, from the guest outwards. The boundary is normal to z.", "cell": [[9.056, 0.0, 0.0], [4.528, 9.035, 0.0], [0.0, 0.0, 28.2]], "atoms": "W 0.00 0.00 0.00; Si 0.00 -2.41 0.00; Mo 0.00 1.37 2.21; Mo 0.00 1.37 -2.21; Si -2.24 0.23 1.41; Si -2.24 0.23 -1.41; Si 2.24 0.23 1.41; Si 2.24 0.23 -1.41; Mo -2.39 -2.04 0.00; Mo 2.39 -2.04 0.00; Mo -2.22 2.51 0.00; Mo 2.22 2.51 0.00; Si 0.00 -0.92 3.41; Si 0.00 -0.92 -3.41; Si 0.00 3.54 -1.14; Si 0.00 3.54 1.14; Mo 0.00 -3.26 -2.24; Mo 0.00 -3.26 2.24; Si -2.25 -2.06 2.76; Si -2.25 -2.05 -2.76; Si 2.25 -2.06 2.76; Si 2.25 -2.06 -2.76; Si -2.27 2.47 2.77; Si -2.27 2.47 -2.77; Si 2.27 2.47 2.77; Si 2.27 2.47 -2.77; Mo -2.25 0.20 4.09; Mo -2.25 0.20 -4.09; Mo 2.26 0.20 4.09; Mo 2.26 0.20 -4.10; Si -4.53 -0.99 1.16; Si -4.53 -0.99 -1.16; Si 0.00 1.30 4.79; Si 0.00 1.30 -4.79; Si -2.29 -4.26 1.36; Si -2.29 -4.26 -1.36; Si 2.30 -4.26 1.36; Si 2.30 -4.26 -1.36; Si 0.00 3.59 3.57; Si 0.00 3.59 -3.57; Mo 4.53 1.32 -2.23; Mo 4.53 1.32 2.23; Si 0.00 -3.19 -4.79; Si 0.00 -3.19 4.79; Si 4.53 3.49 1.14; Si 4.53 3.50 -1.14; Si -4.53 -0.95 3.57; Si -4.53 -0.95 -3.57; Mo -4.53 -3.19 2.21; Mo -4.53 -3.19 -2.21; Mo 0.00 -0.93 6.08; Mo 0.00 -0.93 -6.08; Si -2.26 -2.04 5.41; Si -2.26 -2.04 -5.41; Si 2.26 -2.04 5.41; Si 2.26 -2.04 -5.41; Mo -2.26 -4.31 4.10; Mo -2.26 -4.31 -4.11; Mo 2.27 -4.31 -4.11; Mo 2.27 -4.31 4.10; Si -2.27 2.47 5.42; Si -2.27 2.47 -5.42; Si 2.27 2.47 5.42; Si 2.27 2.47 -5.42; Si 4.53 1.32 -4.75; Si 4.53 1.32 4.75; Si 4.53 3.60 3.55; Si 4.53 3.60 -3.55; Mo 0.00 3.59 6.09; Mo 0.00 3.59 -6.09; Si -2.26 0.19 6.71; Si -2.26 0.19 -6.71; Si 2.27 0.19 6.71; Si 2.27 0.19 -6.71; Si -4.53 -3.20 4.76; Si -4.53 -3.20 -4.76; Si 0.00 1.34 7.40; Si 0.00 1.34 -7.40; Mo -4.52 -0.93 6.09; Mo -4.53 -0.93 -6.09; Si 0.00 -3.18 7.41; Si 0.00 -3.18 -7.41; Si -2.26 -4.33 6.71; Si -2.26 -4.33 -6.71; Si 2.27 -4.33 6.71; Si 2.27 -4.33 -6.71; Mo 4.53 3.58 -6.10; Mo 4.53 3.58 6.10; Mo -2.26 -2.06 8.02; Mo -2.26 -2.06 -8.02; Mo 2.27 -2.06 8.02; Mo 2.27 -2.06 -8.02; Mo -2.26 2.46 8.02; Mo -2.26 2.46 -8.02; Mo 2.27 2.46 8.02; Mo 2.27 2.46 -8.02; Si 0.00 -0.94 8.68; Si 0.00 -0.94 -8.68; Si 4.53 1.34 -7.40; Si 4.53 1.34 7.40; Si -4.52 -3.18 7.40; Si -4.52 -3.18 -7.40; Si 0.00 3.57 8.69; Si 0.00 3.57 -8.69; Si -2.26 0.21 9.36; Si -2.26 0.21 -9.36; Si 2.27 0.21 9.36; Si 2.27 0.21 -9.36; Si -4.52 -0.95 8.69; Si -4.52 -0.94 -8.69; Mo 0.00 1.32 10.01; Mo 0.00 1.32 -10.01; Si 4.53 3.57 8.69; Si 4.53 3.57 -8.69; Mo 0.00 -3.19 10.01; Mo 0.00 -3.19 -10.01; Si -2.26 -4.31 9.36; Si -2.26 -4.31 -9.36; Si 2.27 -4.31 9.36; Si 2.27 -4.31 -9.36; Si -2.26 -2.06 10.55; Si -2.26 -2.06 -10.55; Si 2.27 -2.06 -10.55; Si 2.27 -2.06 10.55; Si -2.26 2.46 10.55; Si -2.26 2.46 -10.55; Si 2.27 2.46 -10.55; Si 2.27 2.46 10.55; Mo 4.53 1.33 -10.01; Mo 4.53 1.33 10.01; Si 0.00 -0.94 11.35; Si 0.00 -0.94 -11.35; Mo -4.52 -3.19 10.01; Mo -4.52 -3.19 -10.01; Si 0.00 3.58 11.36; Si 0.00 3.58 -11.36; Mo -2.26 0.20 -11.90; Mo -2.26 0.20 11.90; Mo 2.27 0.20 -11.90; Mo 2.27 0.20 11.90; Si -4.52 -0.94 11.36; Si -4.52 -0.94 -11.36; Si 4.53 3.58 -11.36; Si 4.53 3.58 11.36; Si 0.01 1.24 -12.76; Si 0.01 1.24 12.76; Mo -2.26 -4.32 11.90; Mo -2.26 -4.32 -11.90; Mo 2.27 -4.32 -11.90; Mo 2.27 -4.32 11.90; Si 0.01 -3.28 -12.76; Si 0.01 -3.28 12.76; Si -2.26 -2.00 -12.97; Si -2.26 -2.00 12.97; Si 2.27 -2.00 -12.97; Si 2.27 -2.00 12.97; Si -2.26 2.52 -12.97; Si -2.26 2.52 12.97; Si 2.27 2.52 -12.97; Si 2.27 2.52 12.97; Si 4.53 1.24 -12.76; Si 4.53 1.24 12.76; Si -4.52 -3.28 -12.76; Si -4.52 -3.28 12.76; Mo 0.01 -0.98 -14.10; Mo 0.01 3.54 -14.10; Mo -4.52 -0.98 -14.10; Mo 4.53 3.54 -14.10"}, "run_times": ["relaxations with the learned potential PET-MAD, which propose the guest's sites, 3 runs (81 to 168 atoms): 45 to 260 s each on 16 vCPUs (AMD EPYC, Intel Xeon).", "r²SCAN relaxation, 12 runs (81 to 168 atoms): 65 to 794 s each on 8 vCPUs (AMD EPYC).", "r²SCAN single point, with a search for lower electronic states, in the DFT code, 2 runs (81 atoms): 302 to 361 s each on 8 vCPUs (AMD EPYC).", "PBEsol stresses of the perfect crystal, for its lattice, in the DFT code (3 atoms): 20 s on 16 vCPUs (AMD EPYC).", "PBEsol single point, with a search for lower electronic states, in the DFT code, 2 runs (81 atoms): 114 to 154 s each on 8 vCPUs (AMD EPYC).", "RPBE stresses of the perfect crystal, for its lattice, in the DFT code (3 atoms): 19 s on 16 vCPUs (AMD EPYC).", "RPBE single point, with a search for lower electronic states, in the DFT code, 2 runs (81 atoms): 139 to 159 s each on 8 vCPUs (AMD EPYC).", "r²SCAN single point, with a search for lower electronic states, in the DFT code, 6 runs (168 atoms): 41 to 66 s each on one H200.", "r²SCAN single point, with a search for lower electronic states, in the DFT code, 2 runs (168 atoms): 43 to 58 s each on one H100.", "PBEsol single point, with a search for lower electronic states, in the DFT code, 3 runs (168 atoms): 20 to 32 s each on one H200.", "RPBE single point, with a search for lower electronic states, in the DFT code, 4 runs (168 atoms): 24 to 37 s each on one H200.", "RPBE single point, with a search for lower electronic states, in the DFT code (168 atoms): 22 s on one H100.", "PBEsol single point, with a search for lower electronic states, in the DFT code, 2 runs (168 atoms): 30 to 32 s each on one H100."]}